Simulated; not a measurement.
{"formula": "Na2CrCl2F2", "space_group": "P-1", "property": "magnetic ground state among collinear orders", "method": {"name": "r²SCAN+U (U = 1 eV on Cr)", "program": "dft", "known_error": "On oxides and halides with a U in our tests, it told rightly whether a magnet has a net moment or is an antiferromagnet in 158 of 184, missed measured ordered moments by 0.3 μB on average, and gave an order to 10 of 11 that really have none. Its competing phases and elements may have used any of our builds. Put on one zero, their energies agreed within 0.13 meV per atom in nine of ten, but about one magnetic run in fifty ended in another state."}, "notes": ["The moments are spins alone, and a site's is that within a sphere whose radius is about 0.4 of its atom's shortest bond.", "In our tests on five chlorides and bromides, the gap in r²SCAN with a U was up to 1.5 eV too narrow. We have tested no fluoride, whose gap may be several eV too narrow."], "caution": "Some of these results are doubtful; see the notes after them.", "structure": {"cell": {"a": 3.783, "b": 6.045, "c": 6.281, "alpha": 69.27, "beta": 84.6, "gamma": 72.09}, "sites": [["Na", "2i", 0.2706, 0.3815, 0.2415], ["Cr", "1a", 0, 0, 0], ["Cl", "2i", 0.3793, 0.2138, 0.707], ["F", "2i", 0.1611, 0.7134, 0.9016]], "relaxed_in": "r²SCAN+U (U = 1 eV on Cr)", "starting_structure": "a calculated one from the Alexandria database"}, "values": {"magnetic_order": "antiferromagnetic", "kind_of_order_is_decided_in_this_method": true, "net_moment_μB_per_formula_unit": 0.0, "site_moments_μB": {"Cr": [3.04, -3.04]}, "list_of_orders": [{"order": "the ground state's order (spins opposed in all of the Cr–Cr pairs at 3.81 Å, all at 6.26 Å, all at 6.99 Å and none at 7.03 Å)", "energy_meV_per_magnetic_atom": -2.0}, {"order": "spins opposed in all of the Cr–Cr pairs at 3.81 Å, half at 6.26 Å, all at 6.99 Å and half at 7.03 Å", "energy_meV_per_magnetic_atom": -2.0}, {"order": "spins opposed in all of the Cr–Cr pairs at 3.81 Å, half at 6.26 Å, half at 6.99 Å and half at 7.03 Å", "energy_meV_per_magnetic_atom": -2.0}, {"order": "spins opposed in all of the Cr–Cr pairs at 3.81 Å, all at 6.26 Å, half at 6.99 Å and none at 7.03 Å", "energy_meV_per_magnetic_atom": -1.9}, {"order": "parallel spins", "energy_meV_per_magnetic_atom": 0}]}, "ground_state": {"method": "r²SCAN+U", "program": "dft", "energy_above_hull_meV_per_atom": 14}, "notes_on_the_results": {"notes": ["By their coarse meshes of k-points, the list's energies can be several meV off.", "The lowest calculated mixture of competing phases rests on the fitted energy of Cr, with which that metal's compounds are usually off by 0.1 eV for each of its atoms, and seldom by over 0.3. Alloys and other metal-rich compounds of Cr are left out in r²SCAN+U, and one of them might lower the mixture.", "Spins are opposed in all of the Cr–Cr pairs at 3.78 Å. The spins form alternating (1 0 −1) layers, 3.1 Å apart.", "This is the lowest state found from 15 collinear starts. The list's distances and energies, per Cr, are from rougher runs with fewer k-points, on the structure relaxed from parallel spins. With the two compared states relaxed and with the full k-points, this state lies 3.3 meV per Cr below parallel spins. The list leaves out further states, from −1.9 up.", "The electrons with a U may settle in several states, and this is the lowest that a search found in this cell."]}}